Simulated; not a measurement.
{"formula": "C15H10BrClO2S", "space_group": "P-1", "property": "effective masses", "method": {"name": "r²SCAN+rVV10 without spin–orbit coupling or phonons, as the bare bands' conductivity masses, averaged over each edge's carriers at 300 K", "program": "The DFT code and BoltzTraP2 26.3.1"}, "notes": ["A carrier's mass is the harmonic mean over directions.", "The distance to the next band is the least at one k-point, among the states within 0.1 eV of the edge.", "A density-of-states mass gives the effective density of states at 300 K, and can lie under the conductivity mass where a band isn't parabolic.", "Values are capped at 50 mₑ. A heavier mass is only rough, and the interpolation's noise can make it far too light.", "Coordinates of k are in the reciprocal axes of the conventional cell.", "The remaining notes are on the crystal's structure and ground state.", "In a crystal of molecules, the gap in r²SCAN+rVV10 was typically 35 to 45% narrower than by G₀W₀ in our tests."], "values": {"electron_mass_mₑ": 4.4, "electron_masses_by_direction_mₑ": {"at 7° from b": 2.0, "at 18° from the normal to the ab plane": 8.4, "at 22° from the normal to the bc plane": 16}, "electron_density_of_states_mass_mₑ": 4.5, "effective_density_of_conduction_states_at_300_K_per_cm3": 2.4e+20, "conduction_bottom_at": "zone-boundary point k = (0, 0.5, −0.5)", "distance_to_the_next_conduction_band_eV": 0.01, "hole_mass_mₑ": 17, "hole_masses_by_direction_mₑ": {"at 6° from a": 8.9, "at 7° from the normal to the ac plane": 18, "at 5° from c": "over 50"}, "hole_density_of_states_mass_mₑ": 11, "effective_density_of_valence_states_at_300_K_per_cm3": 8.7e+20, "valence_top_at": "zone-boundary point k = (0, 0, 0.5)", "distance_to_the_next_valence_band_eV": 0.0}, "structure": {"cell": {"a": 6.356, "b": 9.67, "c": 11.663, "alpha": 99.69, "beta": 91.28, "gamma": 104.35}, "sites": [["C", "2i", 0.0159, 0.4392, 0.2924], ["C", "2i", 0.0513, 0.9789, 0.8322], ["C", "2i", 0.0737, 0.2321, 0.8894], ["C", "2i", 0.1434, 0.7969, 0.0854], ["C", "2i", 0.1728, 0.122, 0.8483], ["C", "2i", 0.1678, 0.0507, 0.1451], ["C", "2i", 0.1699, 0.3771, 0.3496], ["C", "2i", 0.2651, 0.9407, 0.1032], ["C", "2i", 0.3032, 0.2923, 0.3061], ["C", "2i", 0.3399, 0.3362, 0.5014], ["C", "2i", 0.3525, 0.8072, 0.4673], ["C", "2i", 0.4072, 0.3367, 0.6146], ["C", "2i", 0.418, 0.2642, 0.4037], ["C", "2i", 0.4238, 0.8097, 0.5811], ["C", "2i", 0.4355, 0.7373, 0.3705], ["H", "2i", 0.032, 0.5513, 0.3347], ["H", "2i", 0.0469, 0.4354, 0.2006], ["H", "2i", 0.1284, 0.8916, 0.8043], ["H", "2i", 0.1527, 0.6214, 0.703], ["H", "2i", 0.2164, 0.7104, 0.0495], ["H", "2i", 0.3431, 0.1479, 0.8303], ["H", "2i", 0.3422, 0.3922, 0.6884], ["H", "2i", 0.3594, 0.8672, 0.654], ["H", "2i", 0.3726, 0.7394, 0.2839], ["H", "2i", 0.4341, 0.9675, 0.0825], ["O", "2i", 0.1885, 0.4036, 0.4683], ["O", "2i", 0.4501, 0.766, 0.8664], ["S", "2i", 0.3198, 0.2365, 0.1563], ["Br", "2i", 0.246, 0.4266, 0.9162], ["Cl", "2i", 0.1493, 0.8924, 0.4432]], "relaxed_in": "r²SCAN+rVV10", "starting_structure": "a measured one from the Crystallography Open Database"}, "ground_state": {"method": "r²SCAN+rVV10", "program": "dft", "energy_above_hull_meV_per_atom": 270, "magnetic_order": "none"}, "notes_on_the_results": {"notes": ["Holes, whose edge lies at the zone-boundary point k = (0, 0, 0.5): 8.92 mₑ at 6° from a, 18.5 at 7° from the normal to the ac plane and 64 at 5° from c, with a harmonic mean of 16.5. Their density-of-states mass, with all bands and valleys, is 10.6 mₑ. At the edge's own wavevector, the next band lies 0.08 eV lower. Among the states within 0.1 eV of the edge, that vertical distance falls to zero."], "on_the_method": {"known_error": "We have no test on crystals of molecules or on bands as narrow as its electrons' and holes', whose masses depend strongly on the functional, and whose real carriers often hop as small polarons."}}, "run_times": {"this_property": ["r²SCAN+rVV10 single point with band energies, 5 runs (60 atoms, 18 k-points): from 25 s (bands at 43 k-points) to 2.1 min (bands at 320 k-points) on 16 vCPUs, summing to 5.4 min.", "BoltzTraP2, band interpolation and Boltzmann transport (60 atoms, 12 bands, 551 irreducible k-points): 5 s on 4 vCPUs (Intel Xeon).", "Together these used 87 vCPU-minutes."]}}